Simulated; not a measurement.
{"material": "amorphous SiO₂/largely crystalline HfO₂ with an oxide layer of 75% C and 25% La", "family": "dipole layers between amorphous silica and largely crystalline hafnia", "design": {"dopant": "La", "codopant": "C", "share": 75}, "added_cations_1e14_per_cm2": {"C": 5.44, "La": 1.81}, "method": "Learned potentials made this structure. NEP89 quenched the two films, and PET-MAD relaxed them, and then, with every mass set to 25 u, melted the middle of the stack at 5000 K, held it at 3200 K for 4.5 ps, cooled it to 1400 K in 9 ps and then to 100 K, and relaxed it. r²SCAN at 500 eV (PAW, Γ point, dipole correction) then relaxed it for up to 12 steps, towards 0.12 eV/Å. Atoms tagged 0 stayed where the potentials put them, and those tagged 2 moved as one body. The undoped stacks' and crystalline oxides' values were calculated beforehand in the DFT code, with the same PAW files. A threshold shift is the vacuum step of a blank, which is the same stack with a layer of HfO₂, less this stack's. In trials with C alone, no chain of bonds joined the silica to the hafnia in 12 of 16 cells. The shift of such a cell is that of two separate faces with the oxide between them, and not of a bonded gate stack. About half of the carbon was free CO₂.", "check_against_measurements": "This method missed its check: for six elements, differences between mean shifts were 0.32 V off, where 0.25 was allowed and predicting no change gives 0.44. That supports a large change's direction, and not its size. The other quantities are unchecked.", "limits": "There is no silicon channel, gate metal or fixed charge, and the layer was put at the interface by hand. The potentials have no explicit long-range electrostatics. PET-MAD's energies favour large dipoles more than r²SCAN's do, so it probably exaggerates differences between layers. The slab's free faces can set its gap. The melt's height is fixed by an assumed volume for each oxide, which the added thickness mostly repeats.", "note": "This is one small glass. Its step scatters from glass to glass by 0.6 to 1.2 V, depending on the layer, so only the mean of many is a prediction. A state's shares are as the DFT code divides it among the atoms, and another division would give other shares.", "zero_of_the_shifts": "The blank only adds HfO₂ to HfO₂, which should shift nothing, yet its vacuum step lies 0.26 ± 0.05 V from that of the stack with no layer, for an unknown cause. So the zero of these shifts is unsure by about that much, and those from the blank were mostly more negative than the measured ones.", "r2SCAN": {"vacuum_step_hafnia_less_silica_eV": -2.235, "slab_gap_eV": 3.938, "highest_filled_state_shares": {"O": 0.96, "Si": 0.03, "Hf": 0.01, "C": 0.0, "La": 0.0}, "lowest_empty_state_shares": {"O": 0.4, "Si": 0.0, "Hf": 0.56, "C": 0.0, "La": 0.03}, "threshold_shift_V": 0.897, "largest_force_left_eV_per_angstrom": 0.154, "dopants": {"C": {"effective_coordination_number": 2.44, "oxygen_bond_angstrom": 1.22, "share_of_its_oxygens_on_Si": 0.07, "share_of_its_oxygens_on_Hf": 0.33}, "La": {"effective_coordination_number": 4.4, "oxygen_bond_angstrom": 2.392, "share_of_its_oxygens_on_Si": 0.18, "share_of_its_oxygens_on_Hf": 0.64}}, "Si_O_Si_bridges": 45, "oxygens_on_one_Si": 6, "O_O_bonds": 0}, "structure_from_the_learned_potentials": {"cell_angstrom": [10.5, 10.5, 31.0], "elements": "O Si O O O O Si O O O Si O O O Si O O Si O Si O Si O O O Si O Si Si O Si Si O O O O Si O O O O O Si O O O O O Si Si Si Si O O O O O O O O Si O O Si Si Si O O Si O Si O Hf O O O Hf Hf Hf O O O Hf Hf O O O Hf Hf O O Hf O O O O Hf O O Hf Hf Hf O O O O O O Hf O Hf O O O O O Hf O Hf Hf O Hf O Hf O O O O O O Hf O Hf O O O O O Hf Hf O O O O O O O C C O La O O O C La O O C O O O C O O O C", "tags": "10101111011001011011101010001011110111000010000100101010010000010110110022222221112212211212111112211222112221112121212121212121221122121211121111111111111111111111111", "positions_angstrom": [[8.19, 1.149, 14.116], [9.276, 6.598, 9.187], [9.337, 0.202, 10.041], [2.996, 5.014, 5.47], [8.949, 2.774, 10.522], [10.084, 9.155, 11.88], [8.382, 2.126, 15.37], [1.275, 3.301, 16.775], [1.563, 6.036, 7.201], [8.966, 6.643, 10.769], [3.141, 4.318, 13.834], [9.256, 2.443, 7.755], [2.486, 1.594, 9.195], [6.625, 9.627, 13.67], [8.118, 1.306, 7.644], [7.367, 0.867, 11.678], [7.097, 5.934, 14.747], [5.619, 5.34, 8.741], [3.572, 0.781, 11.562], [2.817, 0.34, 10.195], [9.294, 4.743, 13.536], [3.418, 9.474, 7.724], [6.766, 4.484, 12.596], [8.483, 7.932, 8.669], [4.31, 8.17, 11.536], [4.455, 5.193, 6.173], [5.246, 6.572, 5.811], [1.819, 4.564, 6.538], [6.911, 0.607, 13.214], [4.248, 5.209, 7.831], [4.295, 1.943, 12.432], [0.082, 2.994, 10.562], [6.136, 8.422, 18.511], [0.443, 4.214, 11.53], [0.328, 7.123, 9.134], [0.3, 6.691, 12.568], [0.101, 10.438, 11.0], [4.124, 5.062, 12.707], [0.644, 3.569, 9.042], [4.739, 2.2, 7.887], [10.146, 8.079, 6.76], [4.772, 8.794, 7.148], [9.559, 7.588, 12.008], [6.522, 4.073, 8.222], [7.016, 1.912, 6.61], [3.622, 9.763, 9.327], [6.17, 6.789, 8.269], [5.499, 1.412, 13.39], [5.922, 2.996, 7.131], [5.887, 7.631, 6.896], [8.202, 1.322, 10.395], [8.675, 8.676, 7.243], [3.246, 2.726, 13.398], [8.685, 10.321, 7.292], [0.544, 1.561, 11.291], [0.257, 4.085, 6.434], [2.465, 3.141, 7.059], [8.339, 7.623, 13.013], [2.119, 8.528, 7.577], [7.323, 1.287, 9.058], [10.026, 3.853, 7.888], [3.101, 0.407, 6.991], [5.366, 3.873, 5.871], [7.698, 4.709, 13.935], [0.922, 7.451, 7.64], [0.253, 5.098, 12.875], [4.956, 2.985, 11.372], [9.201, 5.213, 8.288], [5.357, 4.506, 11.772], [5.469, 5.321, 10.358], [3.167, 1.871, 7.739], [7.318, 8.254, 6.406], [9.604, 2.451, 24.0], [8.249, 9.455, 25.461], [2.998, 5.951, 25.471], [8.249, 5.95, 25.462], [9.617, 5.95, 23.994], [6.948, 4.198, 25.1], [9.617, 9.452, 23.992], [6.825, 9.331, 21.34], [3.897, 3.861, 19.64], [4.127, 9.482, 21.885], [1.702, 7.7, 25.1], [6.954, 7.701, 25.092], [8.613, 8.285, 15.842], [8.19, 0.715, 23.51], [5.799, 2.453, 25.528], [0.189, 2.567, 20.241], [8.096, 7.564, 21.342], [2.941, 4.193, 23.519], [8.894, 3.661, 19.71], [1.694, 0.703, 25.108], [9.394, 2.375, 21.87], [8.947, 8.278, 19.682], [3.528, 5.949, 21.78], [4.935, 7.566, 13.682], [2.845, 7.807, 21.362], [0.547, 2.451, 25.53], [5.47, 4.198, 23.716], [5.235, 2.411, 20.035], [2.784, 4.092, 21.318], [4.365, 5.951, 23.998], [0.221, 4.198, 23.717], [5.809, 5.956, 25.52], [10.097, 2.412, 17.924], [9.154, 0.748, 19.76], [2.953, 7.703, 23.516], [5.468, 0.705, 23.716], [4.352, 2.452, 24.007], [4.067, 0.699, 19.873], [2.659, 0.719, 21.422], [6.96, 5.97, 20.987], [5.81, 9.449, 25.522], [6.644, 0.737, 19.512], [5.48, 7.702, 23.704], [4.021, 2.193, 17.18], [6.947, 0.704, 25.099], [6.85, 2.555, 21.324], [4.364, 9.453, 24.0], [5.236, 9.52, 20.078], [2.99, 2.454, 25.488], [0.1, 9.544, 20.231], [8.191, 4.192, 23.512], [8.049, 4.364, 21.395], [0.557, 5.954, 25.524], [9.357, 9.577, 21.875], [2.998, 9.454, 25.472], [1.57, 9.456, 21.634], [0.221, 0.705, 23.717], [2.94, 0.715, 23.521], [7.191, 7.901, 14.551], [1.173, 8.491, 15.135], [1.696, 4.198, 25.107], [8.241, 2.453, 25.479], [1.166, 7.54, 20.027], [0.231, 7.702, 23.707], [1.204, 0.763, 19.886], [8.204, 7.703, 23.506], [7.921, 0.676, 21.408], [7.946, 2.201, 18.582], [3.856, 8.158, 19.754], [0.557, 9.448, 25.523], [1.666, 6.747, 17.967], [1.249, 4.232, 20.056], [3.621, 4.607, 15.337], [7.875, 1.377, 16.736], [1.594, 2.407, 21.758], [1.18, 7.623, 18.685], [4.611, 7.876, 12.603], [0.638, 8.721, 18.262], [8.282, 9.346, 17.575], [4.125, 2.447, 21.846], [9.348, 5.95, 21.881], [2.971, 0.304, 16.352], [5.606, 7.775, 17.44], [3.226, 4.927, 17.475], [4.916, 6.759, 17.564], [9.98, 2.569, 15.68], [0.591, 9.367, 15.597], [0.024, 10.277, 16.062], [1.511, 9.928, 10.474], [6.348, 3.253, 18.594], [3.483, 1.256, 16.752], [5.953, 8.331, 16.342], [1.573, 4.777, 13.761], [7.586, 3.467, 15.015], [0.158, 2.782, 16.813]]}, "structure_after_r2SCAN": {"cell_angstrom": [10.5, 10.5, 31.0], "elements": "O Si O O O O Si O O O Si O O O Si O O Si O Si O Si O O O Si O Si Si O Si Si O O O O Si O O O O O Si O O O O O Si Si Si Si O O O O O O O O Si O O Si Si Si O O Si O Si O Hf O O O Hf Hf Hf O O O Hf Hf O O O Hf Hf O O Hf O O O O Hf O O Hf Hf Hf O O O O O O Hf O Hf O O O O O Hf O Hf Hf O Hf O Hf O O O O O O Hf O Hf O O O O O Hf Hf O O O O O O O C C O La O O O C La O O C O O O C O O O C", "tags": "10101111011001011011101010001011110111000010000100101010010000010110110022222221112212211212111112211222112221112121212121212121221122121211121111111111111111111111111", "positions_angstrom": [[8.043, 1.068, 14.142], [9.276, 6.598, 9.187], [9.308, 0.195, 10.056], [2.996, 5.014, 5.47], [8.937, 2.772, 10.526], [10.092, 9.164, 11.887], [8.196, 2.173, 15.287], [0.962, 3.587, 16.724], [1.563, 6.036, 7.201], [8.966, 6.637, 10.765], [3.076, 4.356, 13.81], [9.256, 2.443, 7.755], [2.486, 1.594, 9.195], [6.475, 9.572, 13.506], [8.118, 1.306, 7.644], [7.314, 0.91, 11.667], [7.023, 5.96, 14.696], [5.619, 5.34, 8.741], [3.5, 0.791, 11.576], [2.8, 0.334, 10.184], [9.229, 4.773, 13.498], [3.418, 9.474, 7.724], [6.716, 4.56, 12.496], [8.483, 7.932, 8.669], [3.579, 8.164, 11.965], [4.455, 5.193, 6.173], [5.246, 6.572, 5.811], [1.819, 4.564, 6.538], [6.801, 0.576, 13.16], [4.248, 5.209, 7.831], [4.224, 1.96, 12.435], [0.067, 2.993, 10.552], [5.68, 8.947, 18.368], [0.411, 4.215, 11.52], [0.328, 7.123, 9.134], [0.284, 6.699, 12.563], [0.088, 10.444, 10.993], [4.058, 5.095, 12.688], [0.644, 3.569, 9.042], [4.739, 2.2, 7.887], [10.146, 8.079, 6.76], [4.772, 8.794, 7.148], [9.558, 7.601, 11.985], [6.522, 4.073, 8.222], [7.016, 1.912, 6.61], [3.622, 9.763, 9.327], [6.17, 6.789, 8.269], [5.417, 1.406, 13.388], [5.922, 2.996, 7.131], [5.887, 7.631, 6.896], [8.185, 1.327, 10.397], [8.675, 8.676, 7.243], [3.204, 2.757, 13.426], [8.685, 10.321, 7.292], [0.522, 1.561, 11.297], [0.257, 4.085, 6.434], [2.465, 3.141, 7.059], [8.32, 7.631, 12.968], [2.119, 8.528, 7.577], [7.323, 1.287, 9.058], [10.026, 3.853, 7.888], [3.101, 0.407, 6.991], [5.366, 3.873, 5.871], [7.622, 4.76, 13.84], [0.922, 7.451, 7.64], [0.197, 5.107, 12.848], [4.882, 3.004, 11.381], [9.201, 5.213, 8.288], [5.279, 4.536, 11.739], [5.391, 5.345, 10.338], [3.167, 1.871, 7.739], [7.318, 8.254, 6.406], [9.018, 2.92, 23.86], [7.663, 9.924, 25.321], [2.412, 6.42, 25.331], [7.662, 6.42, 25.322], [9.031, 6.419, 23.854], [6.361, 4.668, 24.96], [9.03, 9.922, 23.852], [6.291, 9.769, 21.21], [3.385, 4.325, 19.488], [3.594, 9.955, 21.744], [1.116, 8.17, 24.96], [6.368, 8.171, 24.952], [8.527, 8.417, 15.704], [7.604, 1.184, 23.37], [5.213, 2.922, 25.388], [-0.333, 3.035, 20.101], [7.534, 8.0, 21.204], [2.354, 4.663, 23.379], [8.346, 4.079, 19.562], [1.108, 1.172, 24.968], [8.842, 2.856, 21.732], [8.459, 8.679, 19.584], [3.013, 6.411, 21.654], [4.645, 7.579, 13.942], [2.344, 8.271, 21.214], [-0.04, 2.92, 25.39], [4.883, 4.668, 23.576], [4.718, 2.853, 19.874], [2.257, 4.559, 21.172], [3.778, 6.421, 23.858], [-0.365, 4.668, 23.577], [5.223, 6.426, 25.38], [9.66, 2.906, 17.828], [8.64, 1.186, 19.635], [2.367, 8.173, 23.376], [4.882, 1.174, 23.576], [3.766, 2.922, 23.867], [3.544, 1.151, 19.73], [2.133, 1.184, 21.274], [6.415, 6.413, 20.804], [5.224, 9.919, 25.382], [6.128, 1.201, 19.439], [4.893, 8.172, 23.564], [3.586, 2.455, 17.102], [6.361, 1.173, 24.959], [6.292, 3.04, 21.196], [3.778, 9.922, 23.86], [4.728, 9.985, 19.934], [2.404, 2.923, 25.348], [-0.41, 9.995, 20.124], [7.605, 4.662, 23.372], [7.504, 4.805, 21.243], [-0.029, 6.424, 25.384], [8.818, 10.051, 21.738], [2.412, 9.924, 25.332], [1.045, 9.908, 21.509], [-0.366, 1.175, 23.577], [2.353, 1.184, 23.381], [7.129, 7.915, 14.455], [1.059, 8.782, 14.867], [1.11, 4.668, 24.967], [7.655, 2.922, 25.339], [0.693, 7.983, 19.894], [-0.355, 8.171, 23.567], [0.682, 1.214, 19.759], [7.618, 8.173, 23.366], [7.384, 1.129, 21.265], [7.461, 2.591, 18.42], [3.367, 8.61, 19.617], [-0.03, 9.918, 25.383], [1.236, 7.186, 17.847], [0.704, 4.716, 19.958], [3.523, 4.722, 15.308], [7.601, 1.553, 16.68], [1.061, 2.868, 21.614], [0.714, 8.048, 18.551], [4.108, 7.875, 12.944], [0.127, 9.133, 18.133], [8.024, 9.556, 17.365], [3.579, 2.908, 21.691], [8.783, 6.404, 21.75], [2.776, 0.586, 15.991], [5.319, 8.142, 17.353], [2.876, 5.306, 17.311], [4.512, 7.214, 17.462], [9.775, 2.66, 15.604], [0.427, 9.634, 15.321], [-0.172, 10.528, 15.773], [1.477, 9.937, 10.422], [5.835, 3.608, 18.379], [3.163, 1.531, 16.531], [5.959, 8.451, 16.283], [1.5, 4.776, 13.752], [7.41, 3.484, 14.852], [-0.16, 3.074, 16.734]]}, "run_times": ["melt and quench of 2 cells with the learned potential PET-MAD, 64 runs (167 atoms): 2,798 to 6,594 s each on 4 vCPUs (AMD EPYC, Intel Xeon).", "r²SCAN relaxation, 121 runs (167 atoms): 194 to 1,022 s each on 16 vCPUs (AMD EPYC, Intel Xeon).", "HSE06 single point, 4 runs (167 atoms): 457 to 934 s each on 16 vCPUs (AMD EPYC, Intel Xeon)."]}